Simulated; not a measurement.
{"formula": "RbTl2HgBr5", "space_group": "I4/mcm", "property": "relaxed structure and formation energy", "method": {"name": "r²SCAN+rVV10", "program": "our DFT code"}, "notes": ["A learned potential took the relaxation's first steps, and DFT finished it. No distortion of lower symmetry was looked for, except any that an order of spins or orbitals brings, so the crystal may be unstable against one.", "The values with spin–orbit coupling rest on a further run, with no atom moved. All the others leave it out. In our tests on six compounds, our DFT code and VASP differed by 0.01 eV per atom on average in the coupling's effect on the formation energy.", "The hull is built from a list of measured and predicted phases of these elements, in the same method. Most of those were relaxed by a learned potential and then loosely by DFT, which in a few left the potential's cell as it was.", "Without spin–orbit coupling, which lowers free atoms of Tl, Pb, Bi and Po, the cohesive energy is too high.", "A label such as Br1 counts that element's sites, in the structure's order.", "The formation energy is relative to bcc Rb, hcp Tl, solid Hg and solid Br₂.", "Our list of phases has no other structure of this formula, so none was compared.", "Without spin–orbit coupling, the gap in r²SCAN+rVV10 of a halide of Tl or Pb is typically about 10% too narrow.", "With spin–orbit coupling a gap in r²SCAN+rVV10 is usually too narrow, so it needn't be nearer the real one than the gap without."], "values": {"formation_energy_eV_per_atom": -1.063, "energy_above_hull_meV_per_atom": 9, "cohesive_energy_eV_per_atom": 2.58, "band_gap_eV": 2.08, "gap_is_direct": false, "least_direct_gap_eV": 2.09, "density_g_per_cm3": 6.22, "volume_Å3_per_atom": 32.45, "magnetic_order": "none", "formation_energy_with_spin_orbit_eV_per_atom": -1.025, "band_gap_with_spin_orbit_eV": 1.95, "least_direct_gap_with_spin_orbit_eV": 1.97, "dimensions_of_bonding": 3, "is_polar": false, "nearest_neighbours_Å": {"Hg–Br": 2.63, "Tl–Br": 3.22, "Rb–Br": 3.58}, "neighbours": {"Rb": "10 Br (8 at 3.58 and 2 at 4.01 Å)", "Tl": "8 Br (2 at 3.22, 2 at 3.26 and 4 at 3.59 Å) and 1 Tl at 3.59 Å", "Hg": "4 Br at 2.63 Å [HgBr₄ tetrahedron, angles 102 to 114°]", "Br1": "4 Tl at 3.26 Å and 2 Rb at 4.01 Å", "Br2": "1 Hg at 2.63 Å, 3 Tl (1 at 3.22 and 2 at 3.59 Å) and 2 Rb at 3.58 Å"}, "lowest_mixture_of_other_formulas": [{"formula": "Tl4HgBr6", "space_group": "P4/mnc", "share_of_atoms": 0.611, "formation_energy_eV_per_atom": -0.865, "structure_is_from": "the Materials Project"}, {"formula": "Rb4HgBr6", "space_group": "R-3c", "share_of_atoms": 0.204, "formation_energy_eV_per_atom": -1.616, "structure_is_by_analogy": true}, {"formula": "RbHgBr3", "space_group": "Pnma", "share_of_atoms": 0.185, "formation_energy_eV_per_atom": -1.157, "structure_is_by_analogy": true}], "energy_above_that_mixture_meV_per_atom": 9}, "structure": {"cell": {"a": 8.533, "c": 16.045}, "sites": [["Rb", "4a", 0, 0, 0.25], ["Tl", "8h", 0.1487, 0.6487, 0], ["Hg", "4b", 0, 0.5, 0.25], ["Br", "4c", 0, 0, 0], ["Br", "16l", 0.169, 0.669, 0.3538]], "relaxed_in": "r²SCAN+rVV10", "before_relaxation": {"source": "a calculated one from the Alexandria database", "space_group": "I4/mcm", "cell": {"a": 8.891, "c": 16.44}, "sites": [["Rb", "4a", 0, 0, 0.25], ["Tl", "8h", 0.1601, 0.6601, 0], ["Hg", "4b", 0, 0.5, 0.25], ["Br", "4c", 0, 0, 0], ["Br", "16l", 0.1629, 0.6629, 0.3538]]}}, "notes_on_the_results": {"notes": ["Through its 8 Br, Tl shares faces with 5 Tl, edges with 2 Hg, and corners with 2 Tl and 2 Hg. Through its 4 Br, Hg shares edges with 4 Tl, and corners with 4 Tl. That count leaves out Rb.", "No moments survive from a start with parallel spins.", "The band gap is indirect, from Γ to the zone-boundary point k = (0, 0, 1). The least direct gap lies at the zone-boundary point k = (0, 0, 1). Here k is in the reciprocal axes of the conventional cell."], "on_the_method": {"known_error": "On compounds with a large volume per atom in our tests, it missed measured formation enthalpies by 0.06 eV per atom and volumes by 1.7% on average. Its competing phases and elements may have used any of our builds. Put on one zero, their energies agreed within 0.13 meV per atom in nine of ten, but about one magnetic run in fifty ended in another state."}}, "run_times": {"relaxation_and_ground_state": ["The learned potential PET-MAD, first guess at the structure, which DFT may not use (18 atoms): 13 s on 4 vCPUs (AMD EPYC).", "Our DFT code, r²SCAN+rVV10 single point, 2 runs (18 atoms, 16 k-points): 20 s and 49 s (spin-polarised) on 4 vCPUs (Intel Xeon).", "Our DFT code, r²SCAN+rVV10 relaxation, 2 runs (18 atoms): 6 s (75 k-points, 2 steps) and 14 s (16 k-points, 7 steps) on 16 vCPUs (Intel Xeon).", "Our DFT code, r²SCAN+rVV10 single point with band energies, 2 runs (18 atoms, 16 k-points): 7 s (bands at 37 k-points) and 10 s (bands at 13 k-points) on 16 vCPUs.", "Our DFT code, r²SCAN+rVV10+SOC single point with band energies, 2 runs (18 atoms, 16 k-points): 21 s (bands at 9 k-points) and 23 s (with a search for the band edges over many further k-points) on 16 vCPUs (Intel Xeon).", "Together these used 27 vCPU-minutes."]}}